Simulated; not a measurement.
{"material": "amorphous Al₄₆K₂₅Si₁₆Sr₁₃ oxide", "nominal_atomic_percent": {"Al": 20.31, "K": 11.04, "O": 55.85, "Si": 7.06, "Sr": 5.74}, "how_its_cells_were_made": "The learned potential PET-MAD-S 1.6 cooled 6 melts of about 101 atoms (starting temperature 3500 to 4200 K) at 77 to 91 K/ps, with its pressure corrected to DFT's, to 45% of their starting temperature, and then to 300 K in a few ps. VASP, in r²SCAN+rVV10 without spin, then relaxed each glass's atoms and volume at 0 K. Springs kept the hot anions from pairing. So fast a quench leaves more disorder than a real glass has, and the composition may really crystallise or unmix.", "cells": 6, "density": {"method": "The volume that VASP's r²SCAN+rVV10 gave after the learned potential's quench.", "known_error": "It was 4% from the measured density (root mean square) in 45 oxide glasses and dense films.", "g_per_cm3": 2.82}, "thermal_conductivity": {"method": "Calculated by the harmonic theory of Allen and Feldman, in r²SCAN+rVV10 without spin, by our plane-wave PAW DFT code. That relaxed each cell's atoms again at its volume, to 0.003 eV/Å, and found its force constants by perturbation theory, at 500 eV and Γ. They were interpolated to 4×4×4 wavevectors, with the long-ranged forces of the Born charges. A mode's diffusivity sums its couplings to the others by the heat flux, and we gave that sum's delta function a Gaussian's standard deviation of 1.1 to 1.2 meV, which is four spacings of the lower half of the modes. The modes have Bose–Einstein statistics, and the structure is frozen at every temperature. Anharmonicity, the long free paths of sound waves, any electrons' heat and a film's interfaces are left out.", "known_error": "It usually reads low, and it failed its check on films. For about 55 bulk oxide glasses at room temperature, it gave a median 0.8 of the measured value, and 0.65 to 1.1 for eight in ten. About a quarter of those were measured as diffusivities, which we multiplied by our own heat capacities. For 19 oxide and nitride films the median was 0.8 too, but that range was 0.5 to 1.6, and it predicted the changes between one laboratory's films no better than assuming none. In–Zn and In–Ga–Zn oxides read 0.45 to 0.75, and no oxide of Hf or Zr could be checked. Other temperatures are nearly unchecked, and the cold values can be much lower still, as Si₃N₄'s was at 100 K.", "numerical_tests": "In tests on three to fourteen oxide cells each, other k-points, a higher cutoff or HSE06 moved the value at 300 K by under 2%. Twice the atoms moved Al₂O₃'s by 2%, and SiO₂'s by −1 ± 8%. VASP's force constants, with our own sum, agreed within 3% in two cells.", "at_300_k_w_per_m_k": 0.698, "its_standard_error_over_the_cells": 0.02, "by_cell_at_300_k_w_per_m_k": {"1": 0.768, "2": 0.725, "3": 0.682, "4": 0.686, "5": 0.63, "6": 0.699}, "thermal_diffusivity_at_300_k_mm2_per_s": 0.365, "by_temperature_w_per_m_k": {"100 K": 0.385, "150 K": 0.511, "200 K": 0.596, "250 K": 0.655, "300 K": 0.698, "400 K": 0.754, "500 K": 0.787, "600 K": 0.808}}, "minimum_thermal_conductivity": {"method": "Cahill and Pohl's formula, for comparison, with the speeds of sound from Voigt's averages of VASP's r²SCAN+rVV10 elastic constants. For those a learned potential proposed how the ions follow a strain.", "known_error": "For about 75 oxides and nitrides, the value at 300 K was a median 1.0 times the measured one, and 0.7 to 1.6 for eight in ten. Such cells' Young's moduli average about a fifth under the measured ones, so the speeds are probably a tenth low.", "longitudinal_and_transverse_speeds_km_per_s": [5.47, 3.03], "at_300_k_w_per_m_k": 0.93, "at_high_temperature_w_per_m_k": 1.0}, "thermodynamics": {"method": "Our harmonic sums over the same r²SCAN+rVV10 modes of our DFT code, at constant volume.", "known_error": "They weren't checked against measurements. They leave out anharmonicity, expansion, the glass transition and the configurational entropy.", "heat_capacity_j_per_g_k": {"100 K": 0.298, "150 K": 0.427, "200 K": 0.53, "250 K": 0.611, "300 K": 0.676, "400 K": 0.768, "500 K": 0.826, "600 K": 0.863}, "vibrational_entropy_at_300_k_j_per_k_and_mole_of_atoms": 19.2, "zero_point_energy_mev_per_atom": 79.6}, "vibrations": {"method": "Our sums over the same harmonic r²SCAN+rVV10 modes and Allen–Feldman diffusivities of our DFT code, with the cells pooled. A participation ratio is 1 where all atoms share a mode's energy equally.", "known_error": "They weren't checked against measurements. In four cells of various glasses, VASP's wavenumbers agreed within about 5 cm⁻¹ (root mean square). So small a cell describes the lowest band poorly, and overstates a localised mode's participation ratio.", "columns": ["per cent of the modes", "their mean diffusivity in mm²/s", "per cent of the conductivity at 300 K", "their mean participation ratio at Γ", "per cent of the infrared intensity at Γ, by the Born charges of every cell"], "by_wavenumber_per_cm": {"0 to 100": [10.6, 0.55, 22.5, 0.19, 1.4], "100 to 200": [18.4, 0.448, 31.0, 0.32, 4.3], "200 to 300": [14.0, 0.37, 18.2, 0.44, 4.3], "300 to 400": [12.0, 0.345, 12.9, 0.4, 6.7], "400 to 500": [9.2, 0.256, 6.4, 0.38, 7.7], "500 to 600": [6.6, 0.196, 2.9, 0.28, 5.5], "600 to 700": [7.5, 0.198, 2.7, 0.26, 11.3], "700 to 800": [6.5, 0.15, 1.5, 0.19, 14.8], "800 to 900": [6.0, 0.125, 0.8, 0.11, 18.8], "900 to 1000": [5.6, 0.146, 0.7, 0.11, 15.3], "1000 to 1100": [3.3, 0.141, 0.3, 0.07, 8.8], "1100 to 1200": [0.3, 0.081, 0.0, 0.05, 0.9]}}, "dielectric_response": {"method": "Perturbation theory in r²SCAN+rVV10 by our DFT code, on a shifted 2×2×2 mesh, with the ions' part from the harmonic modes at Γ. One soft mode can dominate that part in a cell, so these are medians over every cell.", "known_error": "These weren't themselves checked against measurements. In 356 oxide cells both constants were a median 2% above those of a method in VASP, whose static constant erred by about 25% against measured oxides. That one was 1.6 to 1.8 times too high for five of nine films with much La or Zr, and only 0.4 to 0.6 of the four highest measured constants, those of Nb₂O₅, SrTa₂O₆, LaLuO₃ and a bismuth borate.", "electronic_dielectric_constant": 2.49, "static_dielectric_constant": 7.74, "mean_born_charges_e": {"Al": 2.46, "K": 1.17, "O": -1.74, "Si": 2.95, "Sr": 2.35}}, "run_times": ["r²SCAN+rVV10 relaxation, perturbation theory with a field and Allen–Feldman sums in our DFT code, 6 runs (97 to 103 atoms): 471 to 540 s each on 16 vCPUs (AMD EPYC)."]}